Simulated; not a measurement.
{"formula": "CuAsF6", "space_group": "Fm-3m", "property": "dielectric response", "method": {"name": "r²SCAN perturbation theory, at 0 K", "program": "dft", "known_error": "In our tests against measurements, in r²SCAN, electronic permittivities were typically 5% off (81 crystals)."}, "notes": ["HSE06, or a U, can also open a gap in a crystal that is really a metal, and an insulator's response then doesn't apply to it.", "The remaining notes are on the crystal's structure and ground state.", "r²SCAN puts Cu's and Ag's filled d levels too high, so such a compound's gap is typically 1 to 2 eV too narrow, and can close."], "caution": "Some of these results are doubtful; see the notes after them.", "values": {"static_permittivity": null, "electronic_permittivity": null, "ionic_permittivity": null, "refractive_index": null, "principal_refractive_indices": null, "birefringence": null, "reflectance_below_the_gap": null, "electronic_polarisability_Å3_per_formula_unit": null, "static_permittivity_tensor": null, "electronic_permittivity_tensor": null, "born_charges_e": null, "infrared_active_frequencies_cm-1": null, "permittivity_that_each_adds": null, "other_optical_frequencies_cm-1": null, "highest_polar_longitudinal_frequency_cm-1": null}, "structure": {"cell": {"a": 7.781}, "sites": [["Cu", "4a", 0, 0, 0], ["As", "4b", 0.5, 0.5, 0.5], ["F", "24e", 0.2717, 0, 0]], "relaxed_in": "r²SCAN", "starting_structure": "a calculated one from the Alexandria database"}, "ground_state": {"method": "r²SCAN", "program": "dft", "energy_above_hull_meV_per_atom": 104, "magnetic_order": "none"}, "notes_on_the_results": {"notes": ["No permittivity is given. In r²SCAN the crystal has no gap, so it screens a steady field completely.", "The crystal has no gap in r²SCAN, and a separate run found one of 1.02 eV in HSE06."]}}